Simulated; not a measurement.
{"formula": "PdAuF5", "space_group": "C2/c", "property": "altermagnetism and spin splitting", "method": {"name": "r²SCAN", "program": "dft", "known_error": "Its classing of a given order agreed with a second analysis for all 137 antiferromagnets in our tests, so it is as sure as the calculated order and structure."}, "notes": ["The values leave out spin–orbit coupling.", "The remaining notes are on the crystal's structure and ground state.", "The ground state's band edges weren't searched for again with spin–orbit coupling, so its gap with that may be too wide. The ground state's two gaps alone don't show whether spin–orbit coupling has inverted the bands.", "With spin–orbit coupling a gap in r²SCAN is usually too narrow, unless the bands are inverted, so it needn't be nearer the real one than the gap without.", "r²SCAN can choose the wrong magnetic order, or give one to a crystal that really has none."], "caution": "The crystal's structure or ground state is in some doubt; see the notes after the results.", "values": {"is_altermagnet": false, "largest_spin_moment_within_a_sphere_μB": 0.51}, "structure": {"cell": {"a": 6.106, "b": 9.678, "c": 7.62, "beta": 102.6}, "sites": [["Pd", "4a", 0, 0, 0], ["Au", "4e", 0, 0.3608, 0.25], ["F", "4e", 0, 0.925, 0.25], ["F", "8f", 0.0597, 0.1972, 0.4288], ["F", "8f", 0.1737, 0.4792, 0.9238]], "relaxed_in": "r²SCAN", "starting_structure": "a calculated one from the Alexandria database"}, "ground_state": {"method": "r²SCAN", "program": "dft", "energy_above_hull_meV_per_atom": 109, "magnetic_order": "antiferromagnetic"}, "notes_on_the_results": {"notes": ["In the calculated order, spins are parallel out to 3.81 Å, and opposed in all of the Au–Pd pairs at 3.98 Å and in none at 4.16 Å. The real crystal's pattern can be another.", "It isn't an altermagnet, since a translation takes one spin's atoms to the other's, which makes the two spins' bands the same at every k-point. None of the orders that were searched is one.", "The remaining notes are on the crystal's structure and ground state.", "Without a U, the gap in r²SCAN of a compound with moments on an open d shell can be several times too narrow."]}}